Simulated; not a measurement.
{"formula": "Sr3Au4Sn4", "space_group": "Immm", "property": "electric field gradients and quadrupole couplings", "method": {"name": "r²SCAN", "program": "dft", "known_error": "These runs use's own PAW data, which differ from the ground state's."}, "notes": ["The gradients are for atoms at rest. Vzz is the tensor's principal value of largest size. A coupling is the size of eQVzz/h, for the isotope's tabulated quadrupole moment Q (Stone, IAEA, INDC(NDS)-0833, 2021). A site's number counts its element's sites in the structure's order.", "Spin–orbit coupling is left out, which can move the gradients at and beside Au and Sn. In our tests it moved some heavy elements' by next to nothing, and Bi's in Bi₂Se₃ by over half."], "caution": "Some of these results are doubtful; see the notes after them.", "structure": {"cell": {"a": 4.366, "b": 4.711, "c": 28.678}, "sites": [["Sr", "2a", 0, 0, 0], ["Sr", "4j", 0.5, 0, 0.355], ["Au", "4i", 0, 0, 0.4518], ["Au", "4j", 0.5, 0, 0.1895], ["Sn", "4i", 0, 0, 0.2531], ["Sn", "4j", 0.5, 0, 0.095]], "relaxed_in": "r²SCAN", "starting_structure": "a calculated one from the Alexandria database"}, "values": {"sites": {"Sr1": {"Vzz_1e21_V_per_m2": 2.61, "asymmetry": 0.47, "isotope": "87Sr", "quadrupole_coupling_size_MHz": 19.2, "highest_NQR_line_MHz": 3.15}, "Sr2": {"Vzz_1e21_V_per_m2": 2.26, "asymmetry": 0.26, "isotope": "87Sr", "quadrupole_coupling_size_MHz": 16.6, "highest_NQR_line_MHz": 2.76}, "Au1": {"Vzz_1e21_V_per_m2": 42.7, "asymmetry": 0.07, "Vzz_axis": "along a", "isotope": "197Au", "quadrupole_coupling_size_MHz": 565, "highest_NQR_line_MHz": 283}, "Au2": {"Vzz_1e21_V_per_m2": -10.9, "asymmetry": 0.13, "Vzz_axis": "along c (towards a neighbouring Sn)", "isotope": "197Au", "quadrupole_coupling_size_MHz": 144, "highest_NQR_line_MHz": 72.3}, "Sn1": {"Vzz_1e21_V_per_m2": -13.4, "asymmetry": 0.44}, "Sn2": {"Vzz_1e21_V_per_m2": 10.9, "asymmetry": 0.31}}}, "ground_state": {"method": "r²SCAN", "program": "dft", "energy_above_hull_meV_per_atom": 46, "magnetic_order": "none"}, "notes_on_the_results": {"notes": ["By Löwdin's projections in the DFT code, Au1's d orbitals hold 9.68 electrons, and dxy + dx²−y² − (dxz + dyz)/2 − dz² is −0.06, with z along the axis of Vzz; Au2's d orbitals hold 9.63 electrons, and dxy + dx²−y² − (dxz + dyz)/2 − dz² is +0.01, with z along the axis of Vzz. These counts move charge from anions to cations, so they compare only between sites with like neighbours, and to about 0.03 electron. A positive imbalance makes Vzz more positive, but uneven p orbitals, which aren't counted, often outweigh it.", "The gradient at Au1 and Au2 is less sure than the known error says. Those of linear gold(I) were 11 to 38% too small, and those of square-planar gold(III) up to 1.9 mm/s off, most of all where the measured one is near zero.", "At Sr1, Sr2, Sn1 and Sn2, a coarser mesh of k-points may change the gradient by up to a quarter, or by 0.04 × 10²¹ V/m² where it is small."]}, "run_times": {"this_property": ["r²SCAN single point with electric field gradients (11 atoms, 675 k-points): 3.0 min on 4 vCPUs (Intel Xeon).", "r²SCAN single point with electric field gradients on a coarser k-mesh as a check (11 atoms, 288 k-points): 54 s on 4 vCPUs (Intel Xeon).", "r²SCAN single point (11 atoms, 288 k-points): 58 s on 4 vCPUs (AMD EPYC).", "Together these used 20 vCPU-minutes."]}}